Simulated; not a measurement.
{"formula": "Tb5Pd2In4", "space_group": "Pbam", "property": "orbital make-up of the electronic states", "method": {"name": "r²SCAN, with Löwdin's projections of the states", "program": "our DFT code", "known_error": "In our tests on 61 crystals, our DFT code and VASP agreed within 0.05 eV on a centre and 1 point on a share nine times in ten, but another choice of orbitals often changes a share by 10 to 60% of itself, and typically moves a centre by 0.1 eV, or by 0.3 for an early metal's d and 0.7 for a metal's p."}, "notes": ["Our DFT code projects the states on free atoms' orbitals, made orthogonal by Löwdin's method, and our own script averages over energy, so counts and shares are approximate.", "A shell's centre is the mean energy of the middle 80% of its filled states, over all its element's atoms, and its marks are the means around their 10% and 90% points. Its count includes its share of the bonds, so a formally empty shell has one too.", "Energies are from the Fermi level, and states are counted down to −12 eV, or −17 for Tb 5d, In 5s and In 5p. A shell may have gaps between its marks, so its centre is a mean and needn't be a level. Weight in a distant band can pull a mark far out, and the centre too.", "Densities of states are of both spins, and are converged to about 5%, except beside narrow peaks and in dips. Those at the Fermi level are averaged over about 0.1 eV, so beside a steep edge they take in its tail.", "The rest of the states lies in shells that aren't named, such as most elements' outer s, or in no orbital, as between the atoms. Most metals' empty p shells aren't projected on, so their neighbours' counts and shares take in part of that weight.", "The d shell of Tb is wide enough to take in part of the neighbours' states, so its weight in the filled states and at the Fermi level can be too high.", "These states are calculated without spin–orbit coupling, which would split In 5p.", "The remaining notes are on the crystal's structure and ground state.", "Tb is calculated as trivalent, with its 4f electrons held in the core, so their moment and levels are left out. Its PAW file is pslibrary's, regenerated with an added f projector that was set by agreement with VASP."], "caution": "The crystal's structure or ground state is in some doubt; see the notes after the results.", "values": {"filled_shells": {"Tb 5d": {"electrons_per_atom": 2.1, "centre_eV": -2.17, "lower_mark_eV": -5.3, "upper_mark_eV": -0.3}, "Pd 4d": {"electrons_per_atom": 9.2, "centre_eV": -3.66, "lower_mark_eV": -4.2, "upper_mark_eV": -2.8}, "In 5s": {"electrons_per_atom": 1.1, "centre_eV": -5.75, "lower_mark_eV": -7.3, "upper_mark_eV": -2.6}, "In 5p": {"electrons_per_atom": 2.3, "centre_eV": -2.1, "lower_mark_eV": -5.0, "upper_mark_eV": -0.5}}, "states_at_the_fermi_level_per_eV_per_atom": 0.57, "mean_states_per_eV_per_atom_in_ranges_from_the_fermi_level": {"−1.5 to 0 eV": 0.57, "−0.3 to 0 eV": 0.48, "0 to 0.3 eV": 0.58, "0 to 1.5 eV": 0.61}, "shares_at_the_fermi_level_percent": {"Tb 5d": 62, "In 5p": 23, "Pd 4d": 3, "In 5s": 2, "the rest": 9}, "states_at_the_fermi_level_per_eV_per_atom_of_its_element": {"Tb 5d": 0.78, "Pd 4d": 0.11, "In 5s": 0.028, "In 5p": 0.36}}, "structure": {"cell": {"a": 8.049, "b": 18.241, "c": 3.653}, "sites": [["Tb", "2a", 0, 0, 0], ["Tb", "4g", 0.1178, 0.4171, 0], ["Tb", "4g", 0.2434, 0.22, 0], ["Pd", "4h", 0.0265, 0.3045, 0.5], ["In", "4h", 0.0753, 0.8501, 0.5], ["In", "4h", 0.2096, 0.5692, 0.5]], "relaxed_in": "r²SCAN", "starting_structure": "a calculated one from the Materials Project"}, "ground_state": {"method": "r²SCAN", "program": "our DFT code", "energy_above_hull_meV_per_atom": 0, "magnetic_order_without_4f_moments": "ferromagnetic", "kind_of_order_is_decided_in_this_method": false}, "notes_on_the_results": {"notes": ["Within 1.5 eV of the Fermi level the density of states, per eV and atom and averaged over about 0.1 eV, is highest (0.83) at the upper end of that range. Within 1.5 eV of the Fermi level it is lowest (0.45) at −0.20 eV.", "The remaining notes are on the crystal's structure and ground state.", "The magnetic order is undecided, since the lowest states are too close to rank with confidence. DFT often gives a metal weak moments, outside its 4f shells, that the real one lacks, so this one's may not be real. In the real crystal, ordered 4f spins can induce such weak moments, and set their order."]}, "run_times": {"this_property": ["Our DFT code, r²SCAN single point with density of states (22 atoms, 150 k-points, 576-point k-mesh for the density of states, spin-polarised): 8.2 min on 16 vCPUs (AMD EPYC)."]}}